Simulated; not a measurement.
{"formula": "CuS2O5", "space_group": "C2/c", "property": "orbital make-up of the electronic states", "method": {"name": "r²SCAN+rVV10, with Löwdin's projections of the states", "program": "our DFT code", "known_error": "In our tests on 61 crystals, our DFT code and VASP agreed within 0.05 eV on a centre and 1 point on a share nine times in ten, but another choice of orbitals often changes a share by 10 to 60% of itself, and typically moves a centre by 0.1 eV, or by 0.3 for an early metal's d and 0.7 for a metal's p."}, "notes": ["Our DFT code projects the states on free atoms' orbitals, made orthogonal by Löwdin's method, and our own script averages over energy, so counts and shares are approximate.", "A shell's centre is the mean energy of the middle 80% of its filled states, over all its element's atoms, and its marks are the means around their 10% and 90% points. Its count includes its share of the bonds, so a formally empty shell has one too.", "What a shell has below the lowest energy that is counted, as in the 2s bands of N, O and F, is left out, so its count can be short.", "Energies are from the valence-band top, and states are counted down to −12 eV. A shell may have gaps between its marks, so its centre is a mean and needn't be a level. Weight in a distant band can pull a mark far out, and the centre too.", "The shares of the highest filled and the lowest empty state are means over any states that are degenerate with them. Those within 0.3 eV can differ, since a flatter band nearby can outweigh that state.", "The rest of the states lies in shells that aren't named, such as most elements' outer s, or in no orbital, as between the atoms. Most metals' empty p shells aren't projected on, so their neighbours' counts and shares take in part of that weight.", "The remaining notes are on the crystal's structure and ground state.", "r²SCAN binds monovalent Cu in oxides too weakly against divalent Cu and the metal, by about 0.1 eV for each Cu atom in our test against measurement. So it makes Cu₂O unstable against CuO and Cu, though the real one is stable.", "Without a U, the gap in r²SCAN+rVV10 of a compound with moments on an open d shell can be several times too narrow.", "r²SCAN+rVV10 can choose the wrong magnetic order, or give one to a crystal that really has none."], "structure": {"cell": {"a": 12.43, "b": 4.637, "c": 8.043, "beta": 111.8}, "sites": [["Cu", "4a", 0, 0, 0], ["S", "8f", 0.1296, 0.4165, 0.3261], ["O", "4e", 0, 0.5991, 0.25], ["O", "8f", 0.1211, 0.2383, 0.4763], ["O", "8f", 0.1217, 0.2245, 0.1729]], "relaxed_in": "r²SCAN+rVV10", "starting_structure": "a calculated one from the Open Quantum Materials Database"}, "values": {"filled_shells": {"Cu 3d": {"electrons_per_atom": 9.3, "centre_eV": -2.09, "lower_mark_eV": -4.5, "upper_mark_eV": -1.0}, "S 3p": {"electrons_per_atom": 2.0, "centre_eV": -5.89, "lower_mark_eV": -8.5, "upper_mark_eV": -1.7}, "O 2p": {"electrons_per_atom": 4.7, "centre_eV": -4.48, "lower_mark_eV": -8.3, "upper_mark_eV": -1.7}}, "shares_within_0.3_eV_of_the_valence_band_top_percent": {"O 2p": 45, "Cu 3d": 27, "S 3p": 15, "the rest": 13}, "shares_within_0.3_eV_of_the_conduction_band_bottom_percent": {"Cu 3d": 55, "O 2p": 27, "S 3p": 8, "the rest": 10}, "shares_of_the_highest_filled_state_percent": {"O 2p": 48, "Cu 3d": 19, "S 3p": 17, "the rest": 15}, "shares_of_the_lowest_empty_state_percent": {"Cu 3d": 57, "O 2p": 24, "S 3p": 8, "the rest": 10}}, "ground_state": {"method": "r²SCAN+rVV10", "program": "our DFT code", "energy_above_hull_meV_per_atom": 101, "magnetic_order": "antiferromagnetic"}, "run_times": {"this_property": ["Our DFT code, r²SCAN+rVV10 single point with density of states (32 atoms, 72 k-points, 480-point k-mesh for the density of states, spin-polarised): 91 s on 16 vCPUs (AMD EPYC)."]}}